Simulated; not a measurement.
{"formula": "C14H10Cl2Cu2N4", "space_group": "P2_1/c", "property": "effective masses", "method": {"name": "r²SCAN+rVV10 without spin–orbit coupling or phonons, as the bare bands' conductivity masses, averaged over each edge's carriers at 300 K", "program": "The DFT code and BoltzTraP2 26.3.1"}, "notes": ["The layers lie in the bc plane.", "A carrier's mass is the harmonic mean over directions.", "The distance to the next band is the least at one k-point, among the states within 0.1 eV of the edge.", "A density-of-states mass gives the effective density of states at 300 K, and can lie under the conductivity mass where a band isn't parabolic.", "Values are capped at 50 mₑ. A heavier mass is only rough, and the interpolation's noise can make it far too light.", "Coordinates of k are in the reciprocal axes of the conventional cell.", "The remaining notes are on the crystal's structure and ground state.", "r²SCAN binds monovalent Cu in halides too weakly against divalent Cu and the metal, by 0.3 to 0.5 eV for each Cu atom in our tests against measurement. So it makes the real CuCl, CuBr and CuI unstable, and halides with less Cu too stable.", "r²SCAN+rVV10 puts Cu's and Ag's filled d levels too high, so such a compound's gap is typically 0.6 to 1.1 eV too narrow, and can close."], "caution": "Some of these results are doubtful; see the notes after them.", "values": {"electron_mass_mₑ": 2.0, "electron_masses_by_direction_mₑ": {"at 6° from the normal to the ab plane": 0.94, "at 6° from a": 3.1, "along b": 11}, "electron_mass_within_layers_mₑ": 2.0, "electron_density_of_states_mass_mₑ": 3.4, "effective_density_of_conduction_states_at_300_K_per_cm3": 1.6e+20, "conduction_bottom_at": "near k = (0.52, 0, −0.47)", "distance_to_the_next_conduction_band_eV": 0.0, "hole_mass_mₑ": 38, "hole_masses_by_direction_mₑ": {"along c": 17, "normal to the bc plane": "over 50", "along b": "over 50"}, "hole_mass_within_layers_mₑ": 29, "hole_density_of_states_mass_mₑ": 27, "effective_density_of_valence_states_at_300_K_per_cm3": 3.4e+21, "valence_top_at": "zone-boundary point k = (0.5, 0, 0)", "distance_to_the_next_valence_band_eV": 0.0}, "structure": {"cell": {"a": 6.924, "b": 17.883, "c": 6.531, "beta": 122.28}, "sites": [["Cu", "4e", 0.217, 0.2346, 0.1232], ["C", "4e", 0.0318, 0.6008, 0.633], ["C", "4e", 0.1014, 0.6459, 0.0533], ["C", "4e", 0.1684, 0.5567, 0.8327], ["C", "4e", 0.2113, 0.5799, 0.0571], ["C", "4e", 0.3596, 0.5395, 0.2829], ["C", "4e", 0.4016, 0.037, 0.7801], ["C", "4e", 0.4615, 0.5761, 0.5073], ["N", "4e", 0.0676, 0.1641, 0.8595], ["N", "4e", -0.035, 0.6854, 0.8546], ["H", "4e", -0.0009, 0.5869, 0.4556], ["H", "4e", 0.1194, 0.6689, 0.2163], ["H", "4e", 0.2481, -0.0073, 0.3138], ["H", "4e", 0.3245, 0.0678, 0.6113], ["H", "4e", 0.441, 0.6359, 0.5183], ["Cl", "4e", 0.4539, 0.2006, 0.5195]], "relaxed_in": "r²SCAN+rVV10", "starting_structure": "a measured one from the Crystallography Open Database"}, "ground_state": {"method": "r²SCAN+rVV10", "program": "dft", "energy_above_hull_meV_per_atom": 289, "magnetic_order": "none"}, "notes_on_the_results": {"notes": ["Holes, whose edge lies at the zone-boundary point k = (0.5, 0, 0): 17.2 mₑ along c, 92 normal to the bc plane and 93 along b, with a harmonic mean of 37.6. Within the layers the mass runs from 17.2 mₑ along c to 93 along b, with a harmonic mean of 29.0, or 25.5 with the heavier counted as 50. Their density-of-states mass, with all bands and valleys, is 26.5 mₑ. At the edge's own wavevector, the next band lies 0.02 eV lower. Among the states within 0.1 eV of the edge, that vertical distance falls to zero.", "The gap of these bands, 0.84 eV, is well under HSE06's with spin–orbit coupling, 1.69, so their edges may be other states than the real ones, or have other shapes.", "The remaining notes are on the crystal's structure and ground state.", "The crystal's relaxation moved far from the starting structure.", "Its volume ends 6% smaller than in the measured structure from which it began. The calculation leaves out thermal and zero-point expansion."], "on_the_method": {"known_error": "We have no test on bands as narrow as its holes', whose masses depend strongly on the functional, and whose real carriers often hop as small polarons."}}, "run_times": {"this_property": ["r²SCAN+rVV10 single point with band energies, 7 runs (64 atoms, 48 k-points): from 16 s (bands at 2 k-points) to 2.1 min (bands at 320 k-points) on 16 vCPUs (AMD EPYC), summing to 7.6 min.", "BoltzTraP2, band interpolation and Boltzmann transport (64 atoms, 12 bands, 411 irreducible k-points): 19 s on 4 vCPUs (AMD EPYC).", "Together these used 2.1 vCPU-hours."]}}